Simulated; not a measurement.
{"formula": "C4H4F3LiO6S", "space_group": "P2_1/c", "property": "relaxed structure and formation energy", "method": {"name": "r²SCAN+rVV10", "program": "dft", "known_error": "On molecular and organic crystals with hydrogen in our tests, none with a Hubbard U, it put 14 formation energies 0.1 eV per atom below their measured enthalpies, and made volumes 5% too small, on average. Its competing phases and elements may have used any of our builds. Put on one zero, their energies agreed within 0.13 meV per atom in nine of ten, but about one magnetic run in fifty ended in another state."}, "notes": ["A learned potential took the relaxation's first steps, and DFT finished it. No distortion of lower symmetry was looked for, except any that an order of spins or orbitals brings, so the crystal may be unstable against one.", "The hull is built from a list of measured and predicted phases of these elements, in the same method. Most of those were relaxed by a learned potential and then loosely by DFT, which in a few left the potential's cell as it was.", "The formation energy leaves out zero-point energy, which matters with so much hydrogen.", "An organic compound can lie far above the hull and still keep, since its bonds change only over high barriers.", "The groups are judged by their atoms' distances, and leave out bonds to metals.", "A label such as H1 counts that element's sites, in the structure's order.", "Our list of phases has no other structure of this formula, so none was compared.", "The gap in r²SCAN+rVV10 is typically 20 to 30% too narrow, by our tests."], "values": {"formation_energy_eV_per_atom": -1.181, "energy_above_hull_meV_per_atom": 248, "cohesive_energy_eV_per_atom": 4.58, "band_gap_eV": 6.78, "gap_is_direct": true, "least_direct_gap_eV": 6.78, "density_g_per_cm3": 1.99, "volume_Å3_per_atom": 10.72, "magnetic_order": "none", "covalent_groups_of_non_metals_per_formula_unit": {"C3H4O3": 1, "CF3O3S": 1}, "dimensions_of_bonding": 1, "is_polar": false, "nearest_neighbours_Å": {"H–C": 1.09, "C–O": 1.22, "C–F": 1.33, "O–S": 1.45, "Li–O": 1.92}, "neighbours": {"Li": "4 O (3 at 1.92 and 1 at 1.94 Å) [LiO₄ tetrahedron, angles 104 to 120°]", "H1, H2, H3 and H4": "1 C at 1.09 Å", "C1": "3 F (2 at 1.33 and 1 at 1.34 Å) and 1 S at 1.84 Å", "C2": "3 O (1 at 1.22, 1 at 1.32 and 1 at 1.33 Å)", "C3 and C4": "2 H at 1.09 Å (110 to 111° apart), 1 O at 1.45 Å and 1 C at 1.53 Å (O–C–C 103 to 104°)", "O1, O2 and O5": "1 S at 1.45 to 1.46 Å and 1 Li at 1.92 to 1.94 Å", "O3": "1 C at 1.22 Å and 1 Li at 1.92 Å", "O4 and O6": "2 C at 1.32 to 1.45 Å (110° apart)", "S": "3 O (2 at 1.45 and 1 at 1.46 Å) and 1 C at 1.84 Å", "F1, F2 and F3": "1 C at 1.33 to 1.34 Å"}, "lowest_mixture_of_other_formulas": [{"formula": "CO2", "space_group": "Pa-3", "share_of_atoms": 0.395, "formation_energy_eV_per_atom": -1.384, "structure_is_from": "the Materials Project"}, {"formula": "(H3O)F", "space_group": "Pnma", "share_of_atoms": 0.263, "formation_energy_eV_per_atom": -1.363, "structure_is_from": "the Materials Project"}, {"formula": "LiHF2", "space_group": "R-3m", "share_of_atoms": 0.21, "formation_energy_eV_per_atom": -2.488, "structure_is_from": "the Materials Project"}, {"formula": "C", "share_of_atoms": 0.079}, {"formula": "S", "share_of_atoms": 0.053}], "energy_above_that_mixture_meV_per_atom": 248}, "measured": ["Measured at 110 K: a = 5.156 Å, b = 10.491 Å, c = 16.590 Å and β = 107.51° (Seo et al., The Journal of Physical Chemistry C, 2014; COD 1518225). The relaxed volume is 4.8% smaller. In the measured cell, the relaxed fractional coordinates put every atom but H within 0.13 Å of its measured place, and every H within 0.27 Å. A measured place of H is often rough, above all where it was found with X-rays, which hardly see H and put it too near the atom that it is bonded to.", "Measured: volume 11.26 Å³/atom (110 K, diffraction)."], "structure": {"cell": {"a": 5.084, "b": 10.403, "c": 16.215, "beta": 108.21}, "sites": [["Li", "4e", 0.1205, 0.0913, 0.4053], ["H", "4e", 0.2639, -0.0031, 0.7435], ["H", "4e", 0.2527, 0.6464, 0.7682], ["H", "4e", 0.4292, 0.1245, 0.6459], ["H", "4e", 0.4312, 0.5318, 0.6696], ["C", "4e", 0.1808, 0.6658, 0.4596], ["C", "4e", 0.2916, 0.2175, 0.2785], ["C", "4e", 0.4086, 0.0719, 0.7753], ["C", "4e", 0.4771, 0.6493, 0.7861], ["O", "4e", 0.0917, 0.5913, 0.926], ["O", "4e", 0.2073, 0.662, 0.0777], ["O", "4e", 0.1928, 0.1198, 0.2976], ["O", "4e", 0.2564, 0.1667, 0.8081], ["O", "4e", 0.4367, 0.1576, 0.4941], ["O", "4e", 0.4426, 0.2195, 0.2254], ["S", "4e", 0.2706, 0.668, 0.9963], ["F", "4e", 0.0864, 0.144, 0.0521], ["F", "4e", 0.232, 0.6446, 0.3848], ["F", "4e", 0.3311, 0.5845, 0.5192]], "relaxed_in": "r²SCAN+rVV10", "before_relaxation": {"source": "a measured one from the Crystallography Open Database", "space_group": "P2_1/c", "cell": {"a": 5.156, "b": 10.491, "c": 16.59, "beta": 107.51}, "sites": [["Li", "4e", 0.1274, 0.094, 0.4092], ["H", "4e", 0.281, 0.0059, 0.7523], ["H", "4e", 0.297, 0.6447, 0.7676], ["H", "4e", 0.413, 0.1303, 0.6592], ["H", "4e", 0.452, 0.5405, 0.6764], ["C", "4e", 0.1772, 0.6699, 0.4561], ["C", "4e", 0.2915, 0.2174, 0.2828], ["C", "4e", 0.4004, 0.0739, 0.7774], ["C", "4e", 0.4866, 0.65, 0.7822], ["O", "4e", 0.1032, 0.5894, 0.9272], ["O", "4e", 0.1973, 0.6639, 0.0726], ["O", "4e", 0.1976, 0.1206, 0.3026], ["O", "4e", 0.2466, 0.1677, 0.8087], ["O", "4e", 0.4433, 0.1606, 0.4941], ["O", "4e", 0.4473, 0.2193, 0.2325], ["S", "4e", 0.269, 0.6683, 0.9947], ["F", "4e", 0.0863, 0.1504, 0.0579], ["F", "4e", 0.2354, 0.6508, 0.3843], ["F", "4e", 0.3136, 0.5858, 0.5125]]}}, "notes_on_the_results": {"notes": ["Through its 4 O, Li shares corners with 3 S. Through its 3 O, S shares corners with 3 Li. That count leaves out C and F.", "The strongest bonds, judged by their lengths, form chains, and the shortest contact between those is H–O at 2.50 Å. Between atoms other than H it is F–F at 2.66 Å.", "The formation energy is relative to bcc Li, H₂ molecules, graphite, O₂ molecules, orthorhombic S₈ and F₂ molecules.", "The relaxed crystal is itself among the listed phases, and the Materials Project or the COD lists a sample in its space group.", "No moments survive from a start with parallel spins.", "The band gap is direct, at Γ."]}, "run_times": {"relaxation_and_ground_state": ["The learned potential PET-MAD, first guess at the structure, which DFT may not use (76 atoms): 34 s on 4 vCPUs (AMD EPYC).", "r²SCAN+rVV10 single point (76 atoms, 12 k-points, spin-polarised): 20 s on 16 vCPUs (AMD EPYC).", "r²SCAN+rVV10 relaxation, 2 runs (76 atoms): 28 s (48 k-points, 2 steps) and 51 s (12 k-points, 15 steps) on 16 vCPUs (AMD EPYC).", "r²SCAN+rVV10 single point with band energies, 2 runs (76 atoms, 16 k-points): 15 s (bands at 5 k-points) and 22 s (bands at 28 k-points) on 16 vCPUs (AMD EPYC).", "Together these used 39 vCPU-minutes."]}}